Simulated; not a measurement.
{"formula": "MgHfV2O6", "space_group": "P1", "property": "infrared spectrum", "method": {"name": "r²SCAN+U (U = 1 eV on V), from the harmonic vibrations at Γ and the Born charges, with those charges from Berry phases, and with the electronic permittivity in HSE06", "program": "dft", "known_error": "In our tests of r²SCAN on 200 measured infrared and Raman lines of 41 crystals, half of the frequencies were within 1.6% and nine in ten within 7%, soft ones worst, but no intensity was compared with a measurement; none of those tests was on a magnet."}, "notes": ["In our tests HSE06's electronic permittivity was 5% below the measured one in MnO, and 7 to 25% below PBEsol+U's in four oxides.", "By symmetry, the optical modes are 27A, seen in both Raman and infrared spectra.", "Only a few kinds of bond are examined in naming a mode's motion, so it may also stretch others.", "The lines are at their harmonic, transverse frequencies. Stability away from Γ wasn't calculated. Intensities are areas, averaged over directions and for a mole of the formula as it's written. A relative one has the largest as 100. Only the main shares of the kinetic energy are given.", "The values leave out spin–orbit coupling.", "The remaining notes are on the crystal's structure and ground state.", "In our tests on oxides, the gap in r²SCAN with a U missed measured ones by 0.5 eV on average, and was about as often too wide as too narrow.", "r²SCAN+U can choose the wrong magnetic order, or give one to a crystal that really has none.", "With a U, an order of the d orbitals can distort a crystal far more than it really does."], "caution": "Some of these results are doubtful; see the notes after them.", "structure": {"cell": {"a": 5.138, "b": 5.165, "c": 5.505, "alpha": 91.07, "beta": 117.34, "gamma": 119.18}, "sites": [["Mg", "1a", 0, 0, 0], ["Hf", "1a", 0.0029, 0.501, 0.502], ["V", "1a", 0.584, 0.7991, 0.3756], ["V", "1a", 0.588, 0.2972, 0.8835], ["O", "1a", 0.0797, 0.4077, 0.1697], ["O", "1a", 0.1021, 0.1965, 0.6793], ["O", "1a", 0.4861, 0.9104, 0.6745], ["O", "1a", 0.4913, 0.0842, 0.185], ["O", "1a", 0.7654, 0.5913, 0.6681], ["O", "1a", 0.7646, 0.6843, 0.176]], "relaxed_in": "r²SCAN+U (U = 1 eV on V)", "starting_structure": "a calculated one from the Alexandria database"}, "values": {"infrared_active_lines": 27, "strongest_line_cm-1": 449, "its_intensity_km_per_mol": 1368, "total_intensity_km_per_mol": 9590, "highest_polar_longitudinal_frequency_cm-1": 764, "lines": [{"frequency_cm-1": 173, "symmetry": "A", "relative_intensity": 4, "raman_active": true, "kinetic_energy": "Hf 43%, V 37%"}, {"frequency_cm-1": 190, "symmetry": "A", "relative_intensity": 9, "raman_active": true, "kinetic_energy": "Hf 49%, V 27%, O 16%"}, {"frequency_cm-1": 199, "symmetry": "A", "relative_intensity": 6, "raman_active": true, "kinetic_energy": "Hf 48%, V 30%, O 17%"}, {"frequency_cm-1": 266, "symmetry": "A", "relative_intensity": 10, "raman_active": true, "kinetic_energy": "O 41%, Mg 33%, V 22%"}, {"frequency_cm-1": 270, "symmetry": "A", "relative_intensity": 9, "raman_active": true, "kinetic_energy": "O 62%, Mg 21%, V 15%"}, {"frequency_cm-1": 289, "symmetry": "A", "relative_intensity": 0, "raman_active": true, "kinetic_energy": "V 64%, O 19%, Mg 16%"}, {"frequency_cm-1": 295, "symmetry": "A", "relative_intensity": 10, "raman_active": true, "kinetic_energy": "O 53%, V 24%, Mg 22%"}, {"frequency_cm-1": 305, "symmetry": "A", "relative_intensity": 20, "raman_active": true, "kinetic_energy": "V 50%, O 39%"}, {"frequency_cm-1": 323, "symmetry": "A", "relative_intensity": 66, "raman_active": true, "kinetic_energy": "O 59%, V 38%"}, {"frequency_cm-1": 337, "symmetry": "A", "relative_intensity": 26, "raman_active": true, "kinetic_energy": "Mg 41%, O 32%, V 26%"}, {"frequency_cm-1": 351, "symmetry": "A", "relative_intensity": 18, "raman_active": true, "kinetic_energy": "Mg 51%, O 32%, V 17%"}, {"frequency_cm-1": 359, "symmetry": "A", "relative_intensity": 53, "raman_active": true, "kinetic_energy": "O 57%, V 36%"}, {"frequency_cm-1": 366, "symmetry": "A", "relative_intensity": 8, "raman_active": true, "kinetic_energy": "V 56%, Mg 30%"}, {"frequency_cm-1": 390, "symmetry": "A", "relative_intensity": 29, "raman_active": true, "kinetic_energy": "O 77%"}, {"frequency_cm-1": 395, "symmetry": "A", "relative_intensity": 6, "raman_active": true, "kinetic_energy": "O 88%"}, {"frequency_cm-1": 436, "symmetry": "A", "relative_intensity": 57, "raman_active": true, "kinetic_energy": "O 88%", "motion": "stretches V–O"}, {"frequency_cm-1": 442, "symmetry": "A", "relative_intensity": 21, "raman_active": true, "kinetic_energy": "O 87%", "motion": "stretches V–O and Hf–O"}, {"frequency_cm-1": 449, "symmetry": "A", "relative_intensity": 100, "raman_active": true, "kinetic_energy": "O 83%", "motion": "stretches V–O"}, {"frequency_cm-1": 465, "symmetry": "A", "relative_intensity": 71, "raman_active": true, "kinetic_energy": "O 89%", "motion": "stretches V–O"}, {"frequency_cm-1": 466, "symmetry": "A", "relative_intensity": 84, "raman_active": true, "kinetic_energy": "O 91%", "motion": "stretches V–O"}, {"frequency_cm-1": 508, "symmetry": "A", "relative_intensity": 15, "raman_active": true, "kinetic_energy": "O 93%", "motion": "stretches V–O"}, {"frequency_cm-1": 527, "symmetry": "A", "relative_intensity": 5, "raman_active": true, "kinetic_energy": "O 96%"}, {"frequency_cm-1": 550, "symmetry": "A", "relative_intensity": 39, "raman_active": true, "kinetic_energy": "O 93%", "motion": "stretches V–O"}, {"frequency_cm-1": 582, "symmetry": "A", "relative_intensity": 16, "raman_active": true, "kinetic_energy": "O 97%", "motion": "stretches Hf–O and V–O"}, {"frequency_cm-1": 590, "symmetry": "A", "relative_intensity": 9, "raman_active": true, "kinetic_energy": "O 98%", "motion": "stretches V–O and Hf–O"}, {"frequency_cm-1": 624, "symmetry": "A", "relative_intensity": 7, "raman_active": true, "kinetic_energy": "O 99%", "motion": "stretches V–O"}, {"frequency_cm-1": 674, "symmetry": "A", "relative_intensity": 3, "raman_active": true, "kinetic_energy": "O 100%", "motion": "stretches V–O and Hf–O"}]}, "ground_state": {"method": "r²SCAN+U", "program": "dft", "energy_above_hull_meV_per_atom": 71, "magnetic_order": "antiferromagnetic"}, "notes_on_the_results": {"notes": ["The second strongest line, at 466 cm⁻¹, is 84% as strong as the strongest, so a small error could make them change places.", "The Born charges, as means over directions and each element's atoms, are 2.21 for Mg, 5.04 for Hf, 3.56 for V and −2.40 for O. A line's dipole needn't follow from the mean Born charges, since their principal values run from 2.74 to 4.30 for V and from −3.74 to −1.30 for O.", "The remaining notes are on the crystal's structure and ground state.", "The crystal's relaxation began in space group R3 with 10 atoms in the primitive cell, and didn't keep that symmetry.", "Against the structure on which the magnetic orders were first compared, the lowest one's relaxation strains the crystal by up to 1.3% and shifts atoms by up to 0.05 Å."]}, "run_times": {"this_property": ["r²SCAN+U finite-difference Γ-point phonons with their ground state (20 atoms, 108 k-points, spin-polarised): 96 min on 16 vCPUs (Intel Xeon).", "r²SCAN+U single point with Berry-phase polarisation, 61 runs (20 atoms, 245 k-points, spin-polarised): 50 s to 3.5 min each on 16 vCPUs, summing to 2.2 h.", "HSE06 single point (20 atoms, 48 k-points, spin-polarised): 34 min on 16 vCPUs (Intel Xeon).", "HSE06 DFPT permittivity and Born charges with their ground state (20 atoms, 48 k-points, further k-points of its own for the field's response, spin-polarised): 20 min on 32 vCPUs (Intel Xeon).", "Together these used 80 vCPU-hours."]}}